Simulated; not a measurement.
{"formula": "LaPd2Sn", "space_group": "Pnma", "property": "optical response and colour of a metal", "method": {"name": "r²SCAN", "program": "dft", "known_error": "In our tests on 21 metals, its reflectance near 633 nm missed the measured one by 4 percentage points in the median, but by 19 to 28 in copper, TiN and AuAl₂, and in an earlier test by 38 in VN."}, "notes": ["The spectrum is that of independent particles, without local fields or spin–orbit coupling. The free electrons' damping isn't calculated, but taken as 0.1 eV. The transitions between bands are smeared by 0.1 eV, and their lifetimes, which would smooth peaks and dips, are left out.", "A reflectance is a flat surface's at normal incidence, and the colour is that of its mirror reflection in daylight. They and ε are means over polarisations. The film is free-standing and has that mean ε, and the sunlight is AM1.5G. The sphere is far smaller than the wavelength, and a value for a range is a mean over photon energy.", "r²SCAN misplaces the f levels of La, so the transitions from or to them are unreliable.", "The lowest plasmon is taken as the first energy at which ε₁ rises through zero with an ε₂ under 2, or under 5 if that zero is sharp. The strongest peak of energy loss can lie far higher. Over 8 eV ε₁ often grazes zero, so the plasmon can be many eV wide, and another zero could have counted. Its energy hasn't been tested against measurement."], "structure": {"cell": {"a": 7.866, "b": 7.116, "c": 6.352}, "sites": [["La", "4c", 0.0343, 0.25, 0.1741], ["Pd", "8d", 0.1757, 0.0515, 0.5727], ["Sn", "4c", 0.3776, 0.25, 0.8277]], "relaxed_in": "r²SCAN", "starting_structure": "a calculated one from the Alexandria database"}, "values": {"unscreened_plasma_energy_of_free_electrons_eV": 2.04, "least_unscreened_plasma_energy_over_polarisations_eV": 1.53, "polarisation_of_plasmon_and_onset": "along b", "lowest_plasmon_eV": 11.48, "interband_onset_eV": null, "reflectance_percent": {"450 nm": 47, "550 nm": 52, "633 nm": 56, "650 nm": 56}, "permittivity_at_633_nm": {"ε1": -0.88, "ε2": 21}, "interband_ε2": {"0.5 eV": 35, "0.75 eV": 31, "1 eV": 29, "1.25 eV": 33, "1.5 eV": 27, "2 eV": 20, "3 eV": 12, "5 eV": 7.7}, "plasmonic_quality_−ε1/ε2_at_633_nm": 0.04, "colour_CIELAB": {"L*": 77, "a*": 2, "b*": 6, "C*": 6}, "sunlight_absorbed_by_an_opaque_piece_percent": 46, "daylight_through_a_10_nm_film_percent": 26, "width_of_hyperbolic_range_eV": 0.0, "absorption_of_a_small_sphere_in_water_um2_per_um3": {"400 to 700 nm": 17, "700 to 1350 nm": 4.4}, "mean_interband_ε2_from_800_to_2500_nm": 30}, "ground_state": {"method": "r²SCAN", "program": "dft", "energy_above_hull_meV_per_atom": 0, "magnetic_order": "none"}, "notes_on_the_results": {"notes": ["The free electrons' plasma energy is 2.04 eV (2.0 along a, 2.5 along b and 1.5 along c). The plasmon is given for light polarised along b, where the crystal conducts best. That polarisation's ε₁ first rises through zero at 0.50 eV, but with an ε₂ of 34 that is too damped to count as a plasmon. The lowest zero that is sharp, or has little loss, is the plasmon at 11.48 eV.", "For light polarised along b, the ε₂ of the transitions between bands is already over 1 at 0.3 eV, the lowest energy that is looked at, so no onset is given. A clear window, in which it stays under 1 just above the plasmon, is looked for only where the plasmon lies under 5 eV.", "At 633 nm, by axis, ε is −7.4 + 22i along a, −0.02 + 19i along b and 4.7 + 21i along c. Depending on the polarisation, it reflects 62% along a, 53% along b and 51% along c, a contrast of 11 points.", "The absorption of a small sphere of it in water has no strong, clear peak between 0.5 and 5 eV, but rises to 61 μm² per μm³ by 5 eV. The sphere's plasmon needs ε₁ near −3.5 and a small ε₂.", "From 2.25 eV to 3.32 eV, ε₁ is negative for one polarisation and positive for another, and that is the widest of several such stretches. But to count as hyperbolic it has to be larger in size than ε₂ in both, and no such range is 0.05 eV wide. Within that stretch it comes nearest at 2.53 eV, where ε is −2.3 + 13i along a, 2.5 + 14i along b and −0.70 + 14i along c."]}, "run_times": {"this_property": ["r²SCAN single point with independent-particle optics (16 atoms, 160 k-points, 80-point k-mesh for the optics, 312 bands, k·p interpolation between the k-points): 7.3 min on 4 vCPUs (Intel Xeon)."]}}